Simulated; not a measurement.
{"fragment": "AlCl2F", "formula": "AlCl2F", "face": "Al₃Ti(110)", "about": "Part of a network of reactions for the thermal atomic layer deposition of Al3Ti on itself. The slab was cut from the crystal at rev-vdW-DF2's lattice (a = 3.833, c = 8.610 Å), and is 8.1 Å thick, with its lowest 57% of atoms held and Al outermost. In rev-vdW-DF2 it had the lowest surface energy of 23 endings of 9 low-index faces that aren't polar, each in its smallest cell, at chemical potentials midway between those of the film's equilibria with its two neighbouring solids. In rev-vdW-DF2's tests of this slab with Cl, CO and an adatom, a finer k-mesh than the energies' moved an energy of adsorption by up to 0.03 eV (1.9%), a wider cell (where the site was the same) by 0.007 eV (0.5%), and more held layers by 0.07 eV (4.5%), where the percentages are of those energies' mean size.", "method": "Plane-wave PAW DFT. rev-vdW-DF2 made the structures and vibrations, from starts that learned potentials proposed, and r²SCAN+rVV10, optB88-vdW and RPBE are single points on those structures. optB88-vdW is close kin to rev-vdW-DF2, so their agreement shows little, and RPBE has no dispersion, so it binds large fragments too weakly. A star marks what is adsorbed. Each fragment is alone in its cell on a clean face, where a film that grows is crowded and rough. Energies are electronic, with no zero-point energy unless they say so. The slab is Al66Ti18, with its lowest 48 atoms held, in a cell of 1.40 nm² by 25 Å, with a dipole correction. Its k-mesh is 2×2 shifted for structures and 3×3 shifted for energies, which are extrapolated from a Gaussian smearing of 0.2 eV. Each energy had a search for lower electronic states. rev-vdW-DF2's also tested for a magnet, and the other methods have spin only where it found one. Free molecules and solids were relaxed in rev-vdW-DF2 too, in cells and meshes of their own, and each method has one cutoff for them and the slab. Atoms count as bonded within 1.22 times the sum of their covalent radii plus 0.1 Å, and hollows of different stacking aren't told apart. Wavenumbers are with the slab held still, so by the reduced mass the stretch of a bond to one of its atoms is too low, by up to about half where that atom is much the lighter.", "search": "The learned potential PET-MAD relaxed 112 starts, which were made by docking it at random sites. It then tried 64 changes to the lowest. Another learned potential relaxed 144 more starts. DFT relaxed 4 of the proposed structures.", "known_errors": ["Against 9 binding energies of H, O and small molecules on Ru, Rh and Ir, derived from measurements, the mean absolute error was 0.33 eV (29% of the mean size) in rev-vdW-DF2, 0.49 (43%) in r²SCAN+rVV10, 0.33 (29%) in optB88-vdW and 0.29 (25%) in RPBE. In rev-vdW-DF2, all of them were too strong. RPBE's error is mostly that of NH₃ and two alkanes, which it binds too weakly or not at all. In rev-vdW-DF2, 7 differences between them of over 0.2 eV (0.61 on average) were 25% off, and 100% had the right sign. So rev-vdW-DF2 missed our pass mark (0.2 eV and 25%, with differences under 50% off and 85% right in sign). Trends between faces are barely tested. No measured case had a halogen, a precursor or a large ligand, or was on Mo or a compound.", "In all 26 whole reactions that were checked against tabulated enthalpies (of metal halides, carbonyls and RuO₄), all four methods put the way from the gaseous precursor to the film too far uphill, by a mean 1.6 to 1.9 eV a molecule (47% to 57% of the mean size). Their spread doesn't show this error, and how it's shared among the steps is unknown.", "A random 75 early fragments were searched again, about three times as hard and from another seed. In rev-vdW-DF2 that found a state over 0.1 eV lower (3% of a mean formation energy) in 6 of them, by at most 0.8 eV. The larger ones among them had had about 50 to 65 starts on PET-MAD, where later ones have 112."], "first_starts_that_became_something_else_on_PET-MAD": {"AlClF* + Cl*": 10, "AlCl2* + F*": 1}, "adsorption_energy_eV": {"reaction": "AlCl2F(g) → AlCl2F*", "rev-vdW-DF2": -2.13, "r²SCAN+rVV10": -2.29, "optB88-vdW": -2.13, "RPBE": -1.37, "range": "0.92 eV, 46% of their mean size (0.16 eV without RPBE)", "signs": "agree"}, "formation_energy_eV": {"reaction": "Al(solid) + 2 HCl(g) + HF(g) → AlCl2F* + 1.5 H2(g)", "rev-vdW-DF2": -5.38, "r²SCAN+rVV10": -5.65, "optB88-vdW": -5.68, "RPBE": -4.48, "range": "1.20 eV, 23% of their mean size (0.30 eV without RPBE)", "signs": "agree"}, "desorption": {"about": "Whole, by detailed balance with an ideal gas, assuming that every collision sticks with no barrier, on 15 sites a nm². It may react sooner. The adsorbate's atoms vibrate harmonically on a rigid slab, with imaginary modes and those under 50 cm⁻¹ raised to that, which understates the entropy of what is loosely bound.", "°C": [200, 300, 400], "rev-vdW-DF2_zero_point_change_on_adsorbing_eV": 0.01, "free_energy_of_adsorption_at_10_Pa_eV": {"rev-vdW-DF2": [-0.83, -0.57, -0.31], "r²SCAN+rVV10": [-0.99, -0.73, -0.47], "optB88-vdW": [-0.83, -0.57, -0.31], "RPBE": [-0.07, 0.19, 0.45]}, "log10_rate_constant_per_s": {"rev-vdW-DF2": [-5.0, -1.2, 1.5], "r²SCAN+rVV10": [-6.6, -2.5, 0.3], "optB88-vdW": [-5.0, -1.2, 1.5], "RPBE": [3.2, 5.5, 7.2], "range": [9.8, 8.0, 6.9], "range_without_RPBE": [1.6, 1.3, 1.2]}}, "in_rev-vdW-DF2": {"bonded": "Al to 4 Al and 1 Ti; Cl to 1 Al; F to 1 Al", "bonds_to_the_slab_Å": {"Al1–Ti(s)": [2.74], "Al1–Al(s)": [2.8, 2.92, 2.94, 3.06], "Cl3–Al(s)": [2.41], "F4–Al(s)": [1.88]}, "own_bonds_Å": {"Al1–Cl2": 2.16, "Al1–Cl3": 2.33, "Al1–F4": 1.86}, "bader_charge_e": -1.2, "bader_charges_e": {"Al1": 1.44, "Cl2": -0.81, "Cl3": -0.86, "F4": -0.96}, "work_function_eV": {"clean": 4.3, "with_it": 4.83}, "d_band_centre_of_the_bonded_atoms_when_clean_eV": 1.23, "largest_move_of_a_slab_atom_Å": 0.13, "wavenumbers_cm-1": "39 65 73 99 153 165 178 198 315 347 443 463", "poses_and_their_eV_above_it_on_the_structures_mesh": [["Al to 4 Al and 1 Ti; Cl to 1 Al; F to 1 Al", 0.0], ["Al to 4 Al and 1 Ti; Cl to 1 Al (×2)", 0.14]], "structure_Å": "Al1 0.00 0.00 1.46; Cl2 1.61 -0.37 2.85; Cl3 -1.22 1.71 2.45; F4 -1.16 -1.39 1.87; Ti(s) 0.10 0.10 -1.28; Al(s) -1.33 -2.07 0.12; Al(s) 1.47 2.23 -0.06; Al(s) 1.47 -2.04 -0.06; Al(s) -1.31 2.24 0.10"}, "run_times": ["a search for a fragment's poses with the learned potential PET-MAD (88 atoms): 362 s on 16 vCPUs (AMD EPYC).", "relaxations with a learned potential, and not DFT (88 atoms): 20 s on one shared H100.", "rev-vdW-DF2 relaxation of a slab, 5 runs (84 to 88 atoms): 22 to 145 s each on 16 vCPUs (AMD EPYC, Intel Xeon).", "rev-vdW-DF2 single point on a slab, with a search for lower electronic states, 3 runs (84 to 88 atoms): 16 to 228 s each on 16 vCPUs (AMD EPYC).", "r²SCAN+rVV10 single point on a slab, with a search for lower electronic states, 2 runs (84 to 88 atoms): 87 to 90 s each on 16 vCPUs (AMD EPYC).", "optB88-vdW single point on a slab, with a search for lower electronic states, 2 runs (84 to 88 atoms): 23 to 39 s each on 16 vCPUs (AMD EPYC).", "RPBE single point on a slab, with a search for lower electronic states, 2 runs (84 to 88 atoms): 21 to 28 s each on 16 vCPUs (AMD EPYC).", "rev-vdW-DF2 force constants of an adsorbate by finite differences in the DFT code (88 atoms): 528 s on 16 vCPUs (AMD EPYC)."]}